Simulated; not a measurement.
{"formula": "Hf2Pd2GaSb", "space_group": "I-42d", "property": "Bader charges", "method": {"name": "r²SCAN, with Bader's analysis of the density", "program": "our DFT code", "known_error": "In our tests on over 100 crystals, our DFT code's and VASP's mean charges of an element differed by 0.01 e in the median, and by about 0.3 e at most, in perchlorates, where our DFT code's match a calculation with all the electrons."}, "notes": ["A Bader charge is not an oxidation state: in a salt it's usually smaller, and in an alloy it also counts how the atoms share the space.", "Our own script averages the atoms' charges, and gives any maximum of the density on a bond between two like atoms of a non-metal or metalloid to those atoms.", "The values leave out spin–orbit coupling.", "The remaining notes are on the crystal's structure and ground state.", "In an intermetallic compound, boride, carbide or silicide of a transition metal, the gap in r²SCAN can be too wide as well as too narrow."], "structure": {"cell": {"a": 6.235, "c": 12.431}, "sites": [["Hf", "8c", 0, 0, 0.2435], ["Pd", "8d", 0.2469, 0.25, 0.125], ["Ga", "4a", 0, 0, 0], ["Sb", "4b", 0, 0, 0.5]], "relaxed_in": "r²SCAN", "starting_structure": "a calculated one from the Open Quantum Materials Database"}, "values": {"mean_charges_e": {"Hf": 1.74, "Pd": -1.46, "Ga": -0.15, "Sb": -0.41}, "mean_basin_volumes_Å3": {"Hf": 15.2, "Pd": 22.6, "Ga": 19.2, "Sb": 26.0}}, "ground_state": {"method": "r²SCAN", "program": "our DFT code", "energy_above_hull_meV_per_atom": 0, "magnetic_order": "none"}, "run_times": {"this_property": ["Our DFT code, r²SCAN single point with Bader charges (12 atoms, 147 k-points): 35 s on 4 vCPUs (AMD EPYC)."]}}